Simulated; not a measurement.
{"formula": "NdMnO3", "space_group": "Pnma", "property": "band gap", "method": {"name": "HSE06, without phonons or spin–orbit coupling", "program": "our DFT code", "known_error": "In our tests on 44 magnetic insulators of 3d metals, HSE06 missed the measured gap, mostly an edge of absorption, by 0.7 eV on average, and was usually too wide."}, "notes": ["The least direct gap is taken within one spin.", "HSE06's band edges were sought on its k-mesh, at points where the ground state's bands lie at or near their edges, and where its own levels pointed to a narrower gap. So a place that symmetry doesn't fix is usually taken from those bands, and is only rough.", "Real 4f levels can lie within the gap, and absorb light below it.", "HSE06 can hold up moments and open a false gap in a compound that is really a metal, as many with one d electron or a mixed valence are.", "Coordinates of k are in the reciprocal axes of the conventional cell.", "The remaining notes are on the crystal's structure and ground state.", "Nd is calculated as trivalent, with its 4f electrons held in the core, so their moment and levels are left out. Its PAW file is pslibrary's, regenerated with an added f projector that was set by agreement with VASP.", "r²SCAN+U can choose the wrong magnetic order, or give one to a crystal that really has none."], "structure": {"cell": {"a": 5.852, "b": 7.594, "c": 5.436}, "sites": [["Nd", "4c", 0.071, 0.25, 0.4854], ["Mn", "4a", 0, 0, 0], ["O", "4c", 0.4769, 0.25, 0.5907], ["O", "8d", 0.1838, 0.5456, 0.7145]], "relaxed_in": "r²SCAN+U (U = 1.7 eV on Mn)", "starting_structure": "a measured one from the Crystallography Open Database"}, "values": {"band_gap_eV": 1.51, "gap_type": "indirect, but nearly direct", "valence_top_at": "near k = (0, 0, 0.21)", "conduction_bottom_at": "Γ", "least_direct_gap_eV": 1.54, "least_direct_gap_at": "Γ", "sizes_of_the_largest_moments_within_atomic_spheres_μB": {"Mn": 3.34}}, "measured": ["Measured: ordered moment 3.22 μB (for Mn, 1.5 K, neutron powder diffraction).", "Measured: ordered moment 4.1 μB (orthorhombic perovskite, for Mn, 2 K, A-type antiferromagnetic Mn order, neutron powder diffraction)."], "ground_state": {"method": "r²SCAN+U", "program": "our DFT code", "energy_above_hull_meV_per_atom": 0, "band_gap_eV": 0.18, "magnetic_order_without_4f_moments": "ferromagnetic"}, "notes_on_the_results": {"notes": ["At their nearest, the two edges' k-points lie 0.25 Å⁻¹ apart.", "Both edges belong to the majority spin.", "The remaining notes are on the crystal's structure and ground state.", "The gap depends on the magnetic order: on the k-points of the final runs in r²SCAN+U, an order with opposed spins at +5.6 meV per Mn has a gap about 1.1 eV wider than the given order's."]}, "run_times": {"this_property": ["Our DFT code, HSE06 single point with band energies, 2 runs (20 atoms, 36 k-points, spin-polarised): 4.8 min (bands at 5 k-points) and 7.2 min (bands at 8 k-points) on 16 vCPUs (AMD EPYC)."]}}